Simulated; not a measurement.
{"formula": "Ag3RuCl2F6", "space_group": "C2/m", "property": "orbital make-up of the electronic states", "method": {"name": "r²SCAN, with Löwdin's projections of the states", "program": "our DFT code", "known_error": "In our tests on 61 crystals, our DFT code and VASP agreed within 0.05 eV on a centre and 1 point on a share nine times in ten, but another choice of orbitals often changes a share by 10 to 60% of itself, and typically moves a centre by 0.1 eV, or by 0.3 for an early metal's d and 0.7 for a metal's p."}, "notes": ["Our DFT code projects the states on free atoms' orbitals, made orthogonal by Löwdin's method, and our own script averages over energy, so counts and shares are approximate.", "A shell's centre is the mean energy of the middle 80% of its filled states, over all its element's atoms, and its marks are the means around their 10% and 90% points. Its count includes its share of the bonds, so a formally empty shell has one too.", "What a shell has below the lowest energy that is counted, as in the 2s bands of N, O and F, is left out, so its count can be short.", "Energies are from the valence-band top, and states are counted down to −12 eV. A shell may have gaps between its marks, so its centre is a mean and needn't be a level. Weight in a distant band can pull a mark far out, and the centre too.", "The shares of the highest filled and the lowest empty state are means over any states that are degenerate with them. Those within 0.3 eV can differ, since a flatter band nearby can outweigh that state.", "The rest of the states lies in shells that aren't named, such as most elements' outer s, or in no orbital, as between the atoms. Most metals' empty p shells aren't projected on, so their neighbours' counts and shares take in part of that weight.", "The remaining notes are on the crystal's structure and ground state.", "r²SCAN can choose the wrong magnetic order, or give one to a crystal that really has none."], "caution": "The crystal's structure or ground state is in some doubt; see the notes after the results.", "structure": {"cell": {"a": 13.196, "b": 6.807, "c": 4.591, "beta": 90.65}, "sites": [["Ag", "2a", 0, 0, 0], ["Ag", "4f", 0.25, 0.25, 0.5], ["Ru", "2d", 0, 0.5, 0.5], ["Cl", "4i", 0.1834, 0, 0.1598], ["F", "4i", 0.3836, 0, 0.7328], ["F", "8j", 0.0626, 0.3013, 0.7239]], "relaxed_in": "r²SCAN", "starting_structure": "a calculated one from the Alexandria database"}, "values": {"filled_shells": {"Ag 4d": {"electrons_per_atom": 9.8, "centre_eV": -1.88, "lower_mark_eV": -3.7, "upper_mark_eV": -0.8}, "Ru 4d": {"electrons_per_atom": 5.3, "centre_eV": -5.34, "lower_mark_eV": -7.7, "upper_mark_eV": -1.4}, "Cl 3p": {"electrons_per_atom": 5.5, "centre_eV": -2.95, "lower_mark_eV": -4.7, "upper_mark_eV": -0.6}, "F 2p": {"electrons_per_atom": 5.5, "centre_eV": -4.87, "lower_mark_eV": -7.0, "upper_mark_eV": -3.1}}, "shares_within_0.3_eV_of_the_valence_band_top_percent": {"Ag 4d": 52, "Cl 3p": 28, "F 2p": 6, "Ru 4d": 5, "the rest": 8}, "shares_within_0.3_eV_of_the_conduction_band_bottom_percent": {"Ru 4d": 62, "F 2p": 28, "Ag 4d": 5, "Cl 3p": 3, "the rest": 2}, "shares_of_the_highest_filled_state_percent": {"Ag 4d": 54, "Cl 3p": 39, "F 2p": 3, "the rest": 5}, "shares_of_the_lowest_empty_state_percent": {"Ru 4d": 59, "F 2p": 27, "Ag 4d": 7, "Cl 3p": 4, "the rest": 3}}, "ground_state": {"method": "r²SCAN", "program": "our DFT code", "energy_above_hull_meV_per_atom": 0, "magnetic_order": "antiferromagnetic"}, "notes_on_the_results": {"notes": ["The remaining notes are on the crystal's structure and ground state.", "Without a U, the gap in r²SCAN of a compound with moments on an open d shell can be several times too narrow.", "The ground state leaves out spin–orbit coupling, which is strong on Ru, and can change or remove the moments, and with them the order and any gap."]}, "run_times": {"this_property": ["Our DFT code, r²SCAN single point with density of states (24 atoms, 6×6×6 k-mesh, 10×10×10 k-mesh for the density of states, spin-polarised): 4.1 min on 16 vCPUs (Intel Xeon)."]}}